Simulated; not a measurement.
{"formula": "TlScSn2Br8", "space_group": "P-1", "property": "electric field gradients and quadrupole couplings", "method": {"name": "r²SCAN+rVV10", "program": "dft", "known_error": "In our tests on 74 crystals, 83 quadrupole couplings of various elements lay typically 10% from the measured ones, and within 25% four times in five, though small ones can be far off."}, "notes": ["The gradients are for atoms at rest. Vzz is the tensor's principal value of largest size. A coupling is the size of eQVzz/h, for the isotope's tabulated quadrupole moment Q (Stone, IAEA, INDC(NDS)-0833, 2021). A site's number counts its element's sites in the structure's order.", "Spin–orbit coupling is left out, which can move the gradients at and beside Tl and Sn. In our tests it moved some heavy elements' by next to nothing, and Bi's in Bi₂Se₃ by over half.", "We haven't compared a gradient at Tl with measurement, so the known error doesn't cover it.", "The remaining notes are on the crystal's structure and ground state.", "The gap of a halide in r²SCAN+rVV10 is typically 25 to 35% too narrow, by our tests."], "caution": "Some of these results are doubtful; see the notes after them.", "structure": {"cell": {"a": 6.378, "b": 7.3, "c": 8.37, "alpha": 88.19, "beta": 104.99, "gamma": 85.7}, "sites": [["Tl", "1a", 0, 0, 0], ["Sc", "1b", 0, 0, 0.5], ["Sn", "2i", 0.5316, 0.4189, 0.2648], ["Br", "2i", 0.1515, 0.2895, 0.3884], ["Br", "2i", 0.2233, 0.782, 0.35], ["Br", "2i", 0.3463, 0.951, 0.7709], ["Br", "2i", 0.2443, 0.4049, -0.038]], "relaxed_in": "r²SCAN+rVV10", "starting_structure": "a calculated one from the Alexandria database"}, "values": {"sites": {"Tl": {"Vzz_1e21_V_per_m2": -11.8, "asymmetry": 0.68}, "Sc": {"Vzz_1e21_V_per_m2": 2.06, "asymmetry": 0.27, "isotope": "45Sc", "quadrupole_coupling_size_MHz": 10.9, "highest_NQR_line_MHz": 2.33}, "Sn": {"Vzz_1e21_V_per_m2": -11.6, "asymmetry": 0.47}, "Br1": {"Vzz_1e21_V_per_m2": 17.5, "asymmetry": 0.02, "Vzz_axis": "at 23° to its shortest bond (to Sc)", "isotope": "79Br", "quadrupole_coupling_size_MHz": 130, "highest_NQR_line_MHz": 65.2}, "Br2": {"Vzz_1e21_V_per_m2": -15.9, "asymmetry": 0.64, "Vzz_axis": "at 90° to its shortest bond (to Sc)", "isotope": "79Br", "quadrupole_coupling_size_MHz": 119, "highest_NQR_line_MHz": 63.4}, "Br3": {"Vzz_1e21_V_per_m2": 15.1, "asymmetry": 0.92, "Vzz_axis": "at 68° to its shortest bond (to Sc)", "isotope": "79Br", "quadrupole_coupling_size_MHz": 112, "highest_NQR_line_MHz": 63.7}, "Br4": {"Vzz_1e21_V_per_m2": 19.4, "asymmetry": 0.99, "isotope": "79Br", "quadrupole_coupling_size_MHz": 145, "highest_NQR_line_MHz": 83.4}}}, "ground_state": {"method": "r²SCAN+rVV10", "program": "dft", "energy_above_hull_meV_per_atom": 50, "magnetic_order": "none"}, "notes_on_the_results": {"notes": ["By Löwdin's projections, Br1's p orbital along the axis of Vzz holds 1.70 electrons, and the two across it 1.87 each on average; Br2's p orbital along the axis of Vzz holds 1.90 electrons, and the two across it 1.76 each on average; Br4's p orbital along the axis of Vzz holds 1.64 electrons, and the two across it 1.84 each on average. These counts move charge from anions to cations, so they compare only between sites with like neighbours, and to about 0.03 electron. In our tests such counts followed large changes of a gradient, but not always those of about 10%.", "Where the asymmetry is near 1, Vzz's sign and axis say little.", "The remaining notes are on the crystal's structure and ground state.", "The crystal's relaxation moved far from the starting structure."]}, "run_times": {"this_property": ["r²SCAN+rVV10 single point with electric field gradients (12 atoms, 112 k-points): 13 s on 16 vCPUs (Intel Xeon).", "r²SCAN+rVV10 single point (12 atoms, 112 k-points): 26 s on 16 vCPUs (Intel Xeon).", "Together these used 10 vCPU-minutes."]}}